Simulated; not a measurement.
{"material": "amorphous As₂₀Te₆₀S₁₃Se₇", "nominal_atomic_percent": {"As": 20.0, "S": 13.0, "Se": 7.0, "Te": 60.0}, "how_its_cells_were_made": "A learned potential (a NEP) cooled 6 melts of about 100 atoms (starting temperature 1200 K) at 0.7 K/ps, under 0.3 GPa, and another, PET-MAD, annealed them. VASP, in r²SCAN+rVV10 without spin, then relaxed each glass's atoms and volume at 0 K. The melts were cooled under a load, which was chosen to bring six trial glasses near their measured densities. So fast a quench leaves more disorder than a real glass has, and the composition may really crystallise or unmix.", "cell": "Number 6 of 6. One cell's values scatter about the glass's.", "atoms_in_the_cell": {"As": 20, "S": 13, "Se": 7, "Te": 60}, "structure": {"method": "A learned potential's quench, last relaxed in r²SCAN+rVV10 by our DFT code.", "cubic_cell_side_angstrom": 14.87, "positions_angstrom": {"As": [[2.59, 1.55, 0.07], [1.4, 8.01, 3.62], [9.05, 6.05, 10.87], [6.48, 13.1, 9.04], [8.52, 13.84, 2.16], [11.51, 1.48, 3.49], [11.1, 6.18, 14.23], [7.5, 8.15, 12.43], [14.38, 3.85, 0.56], [4.31, 8.3, 12.79], [2.42, 6.99, 0.71], [1.33, 5.47, 10.89], [14.49, 8.89, 0.0], [14.73, 2.43, 5.09], [0.85, 8.91, 11.76], [3.81, 4.02, 13.03], [4.68, 0.34, 7.07], [12.95, 6.72, 4.06], [8.67, 4.07, 1.66], [6.04, 2.46, 0.41]], "S": [[6.01, 3.41, 13.18], [3.24, 6.94, 2.88], [14.26, 10.2, 13.09], [12.83, 1.26, 5.33], [2.49, 7.18, 10.24], [0.12, 6.1, 3.38], [4.45, 6.84, 14.58], [2.63, 2.05, 12.73], [11.51, 8.23, 0.06], [6.06, 9.66, 13.41], [8.35, 2.18, 0.44], [5.72, 7.07, 11.48], [4.62, 13.02, 7.76]], "Se": [[11.23, 6.55, 11.78], [5.81, 11.54, 10.74], [8.56, 9.14, 10.5], [6.29, 4.36, 1.95], [3.31, 3.82, 0.59], [0.35, 1.73, 1.14], [1.99, 9.37, 0.42]], "Te": [[1.85, 0.57, 4.73], [9.93, 6.59, 8.45], [4.04, 12.57, 1.25], [7.37, 0.57, 6.33], [6.55, 6.73, 4.76], [1.05, 13.79, 13.68], [9.92, 3.82, 7.94], [11.52, 12.01, 14.78], [10.43, 9.14, 5.52], [11.73, 11.8, 7.99], [3.34, 12.71, 12.61], [12.67, 4.89, 5.93], [0.74, 1.82, 7.54], [9.26, 0.53, 8.58], [6.8, 4.03, 8.8], [6.48, 0.33, 3.24], [12.31, 10.83, 10.5], [8.05, 11.49, 7.59], [13.41, 8.81, 5.64], [13.45, 3.52, 12.98], [4.22, 10.04, 9.48], [0.64, 11.75, 4.16], [5.19, 3.28, 5.9], [3.21, 10.38, 4.7], [3.54, 2.51, 3.72], [6.93, 9.06, 8.22], [14.09, 5.64, 9.22], [13.73, 2.42, 9.56], [4.84, 12.94, 3.86], [1.32, 13.3, 1.62], [12.11, 12.62, 4.04], [1.83, 11.35, 10.65], [7.16, 12.42, 0.4], [8.32, 9.67, 1.8], [4.33, 5.87, 6.33], [12.59, 0.83, 13.12], [14.85, 6.45, 12.99], [12.74, 14.44, 2.07], [14.42, 9.24, 9.48], [10.25, 9.93, 13.4], [6.55, 14.48, 13.53], [10.0, 3.6, 11.31], [10.1, 14.08, 5.43], [7.81, 1.94, 10.53], [9.42, 7.67, 3.44], [1.58, 8.13, 6.32], [12.96, 10.58, 1.75], [10.01, 4.18, 5.15], [9.46, 12.31, 11.56], [4.19, 0.93, 9.59], [9.31, 14.74, 12.86], [6.0, 9.32, 5.37], [13.83, 13.61, 7.66], [13.76, 14.66, 10.8], [0.83, 5.42, 7.0], [12.12, 3.59, 1.97], [1.07, 12.02, 6.93], [4.15, 3.66, 9.83], [8.52, 6.02, 14.76], [8.95, 11.71, 3.68]]}}, "density": {"method": "The volume that VASP's r²SCAN+rVV10 gave after the learned potential's quench.", "known_error": "It was about 4% under the measured density in 32 chalcogenide glasses and films.", "g_per_cm3": 5.11}, "thermal_conductivity": {"method": "Calculated by the harmonic theory of Allen and Feldman, in r²SCAN+rVV10 without spin, by our plane-wave PAW DFT code. That relaxed the cell's atoms again at its volume, to 0.003 eV/Å, and found its force constants by perturbation theory, at 300 eV and Γ. They were interpolated to 4×4×4 wavevectors. The long-ranged forces of the Born charges are left out in this cell, where the filled and empty levels at that k-point, which may be a defect's, lie within 0.5 eV, and the levels there are smeared by 0.05 eV. A mode's diffusivity sums its couplings to the others by the heat flux, and we gave that sum's delta function a Gaussian's standard deviation of 0.3 meV, which is four spacings of the lower half of the modes. The modes have Bose–Einstein statistics, and the structure is frozen at every temperature. Anharmonicity, the long free paths of sound waves, any electrons' heat and a film's interfaces are left out.", "known_error": "It usually reads low, and it failed its check on changes. For about 35 chalcogenide glasses and films at room temperature, it gave a median of about 0.75 of the measured value, and 0.6 to 1.15 for eight in ten. Most bulk selenides read about 0.7, as did Ge₂Sb₂Te₅, the best-measured film, while one laboratory's films and two Te-rich glasses mostly read high. It followed the changes among bulk Ge–Ga–Se glasses, but among like tellurides it did worse than assuming none. Other temperatures are unchecked, and many such glasses soften or crystallise below 600 K.", "cautions": ["Some of these results are doubtful; see the notes after them."], "at_300_k_w_per_m_k": 0.142, "along_x_y_and_z_at_300_k_w_per_m_k": [0.137, 0.154, 0.133], "by_temperature_w_per_m_k": {"100 K": 0.134, "150 K": 0.138, "200 K": 0.14, "250 K": 0.141, "300 K": 0.142, "400 K": 0.142, "500 K": 0.142, "600 K": 0.142}, "notes_on_the_results": {"cautions": ["In this cell, some interpolated modes away from Γ are imaginary, and are left out."]}}, "run_times": ["r²SCAN+rVV10 relaxation, perturbation theory and Allen–Feldman sums in our DFT code (100 atoms): 1,683 s on 16 vCPUs (AMD EPYC)."]}